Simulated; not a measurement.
{"formula": "Zr2NbPt9", "space_group": "P4/mmm", "property": "Bader charges", "method": {"name": "r²SCAN, with Bader's analysis of the density", "program": "our DFT code", "known_error": "In our tests on over 100 crystals, our DFT code's and VASP's mean charges of an element differed by 0.01 e in the median, and by about 0.3 e at most, in perchlorates, where our DFT code's match a calculation with all the electrons."}, "notes": ["Sites are numbered by element in the order of the structure's list, and are given only where an element's atoms differ by 0.05 e or more.", "A Bader charge is not an oxidation state: in a salt it's usually smaller, and in an alloy it also counts how the atoms share the space.", "Our own script averages the atoms' charges, and gives any maximum of the density on a bond between two like atoms of a non-metal or metalloid to those atoms.", "Electrons between the atoms, as in an electride, count as an atom's unless the density has a maximum there.", "The values leave out spin–orbit coupling."], "caution": "The crystal's structure or ground state is in some doubt; see the notes after the results.", "structure": {"cell": {"a": 4.001, "c": 12.049}, "sites": [["Zr", "2g", 0, 0, 0.3328], ["Nb", "1a", 0, 0, 0], ["Pt", "1c", 0.5, 0.5, 0], ["Pt", "2e", 0, 0.5, 0.5], ["Pt", "2h", 0.5, 0.5, 0.3315], ["Pt", "4i", 0, 0.5, 0.1632]], "relaxed_in": "r²SCAN", "starting_structure": "a calculated one from the Alexandria database"}, "values": {"mean_charges_e": {"Zr": 1.95, "Nb": 1.66, "Pt": -0.62}, "charges_of_unlike_sites_e": {"Pt1": -0.54, "Pt2": -0.65, "Pt3": -0.66, "Pt4": -0.6}, "mean_basin_volumes_Å3": {"Zr": 11.5, "Nb": 11.9, "Pt": 17.6}}, "ground_state": {"method": "r²SCAN", "program": "our DFT code", "energy_above_hull_meV_per_atom": 73, "magnetic_order": "ferromagnetic", "kind_of_order_is_decided_in_this_method": false}, "notes_on_the_results": {"notes": ["The remaining notes are on the crystal's structure and ground state.", "The magnetic order is undecided, since the lowest states are too close to rank with confidence. DFT often gives a metal weak moments that the real one lacks, so this one's may not be real."]}, "run_times": {"this_property": ["Our DFT code, r²SCAN single point with Bader charges (12 atoms, 432 k-points, spin-polarised): 62 s on 16 vCPUs (Intel Xeon)."]}}